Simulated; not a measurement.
{"formula": "La3AlVS7", "space_group": "P6_3", "property": "electronic permittivity and Born charges", "method": {"name": "HSE06 perturbation theory, with the ions held, on the structure from r²SCAN, in its magnetic order", "program": "dft", "known_error": "In our tests of HSE06 on 15 magnetic insulators, beside four in which it gave no value or didn't finish, the electronic permittivity was typically 6% from the measured one, and no crystal's mean error was much over 10%, except in two compounds of Eu, whose values were 20 and 51% too high."}, "notes": ["The indices and the reflectance, at normal incidence, hold well below the gap and above the vibrations, and the polarisability is by Clausius and Mossotti's relation. A single permittivity is a mean over directions, and the single index and the reflectance follow from the mean electronic permittivity. The principal indices are listed lowest first, and the birefringence is their spread.", "Tensors have x along a and y in the plane of a and b, and a Born tensor is that of the atom at its site's listed position, with a row for each direction of the field. An element's sites are numbered in the structure's order.", "The structure's stability wasn't tested in HSE06.", "The remaining notes are on the crystal's structure and ground state.", "r²SCAN can choose the wrong magnetic order, or give one to a crystal that really has none."], "caution": "Some of these results are doubtful; see the notes after them.", "values": {"electronic_permittivity": 6.02, "refractive_index": 2.45, "principal_refractive_indices": [2.45, 2.45, 2.459], "birefringence": 0.009, "reflectance_below_the_gap": 0.177, "electronic_polarisability_Å3_per_formula_unit": 41.2, "electronic_permittivity_tensor": [[6.0, 0, 0], [0, 6.0, 0], [0, 0, 6.05]], "born_charges_e": [{"site": "La", "mean": 4.23, "tensor": [[3.6, -0.2, 0.27], [-0.14, 5.31, 0.6], [0.29, 0.12, 3.78]]}, {"site": "Al", "mean": 2.55, "tensor": [[2.33, 0.08, 0], [-0.08, 2.33, 0], [0, 0, 2.99]]}, {"site": "V", "mean": 0.91, "tensor": [[0.59, -0.03, 0], [0.03, 0.59, 0], [0, 0, 1.56]]}, {"site": "S1", "mean": -2.39, "tensor": [[-2.24, 0, 0], [0, -2.24, 0], [0, 0, -2.69]]}, {"site": "S2", "mean": -2.24, "tensor": [[-2.4, -0.06, 0.06], [-0.16, -1.88, -0.35], [0.02, -0.16, -2.43]]}, {"site": "S3", "mean": -2.35, "tensor": [[-2.65, 0.24, 0.23], [0.31, -2.44, -0.19], [0.34, -0.14, -1.97]]}]}, "structure": {"cell": {"a": 10.173, "c": 6.148}, "sites": [["La", "6c", 0.144, 0.3753, 0], ["Al", "2b", "1/3", "2/3", 0.4225], ["V", "2a", 0, 0, 0.3128], ["S", "2b", "1/3", "2/3", 0.7837], ["S", "6c", 0.0894, 0.2274, 0.5653], ["S", "6c", 0.1008, 0.5798, 0.2787]], "relaxed_in": "r²SCAN", "starting_structure": "a calculated one from the Materials Project"}, "ground_state": {"method": "r²SCAN", "program": "dft", "energy_above_hull_meV_per_atom": 0, "magnetic_order": "antiferromagnetic"}, "notes_on_the_results": {"notes": ["The field's k-mesh was a little too coarse. So HSE06's response is corrected by half of the change that PBEsol+U shows from that mesh to a converged one, since HSE06's electronic permittivity changed by about that share in our tests. Uncorrected, the mean electronic permittivity is 5.96.", "The remaining notes are on the crystal's structure and ground state.", "Without a U, the gap in r²SCAN of a compound with moments on an open d shell can be several times too narrow."]}, "run_times": {"this_property": ["HSE06 single point (24 atoms, 12 k-points, spin-polarised): 63 s on 16 vCPUs (AMD EPYC).", "HSE06 DFPT permittivity and Born charges with their ground state (24 atoms, 12 k-points, spin-polarised): 28 min on 32 vCPUs (AMD EPYC).", "PBEsol+U single point (24 atoms, 36 k-points, spin-polarised): 31 s on 4 vCPUs (AMD EPYC).", "PBEsol+U single point (24 atoms, 96 k-points, spin-polarised): 30 s on 16 vCPUs (AMD EPYC).", "PBEsol+U single point with band energies, 3 runs (24 atoms, 96 k-points, spin-polarised): from 47 s (bands at 32 k-points) to 1.8 min (bands at 84 k-points) on 16 vCPUs (AMD EPYC), summing to 4.1 min.", "PBEsol+U DFPT permittivity and Born charges with their ground state, 2 runs (24 atoms, spin-polarised): 2.2 min (12 k-points) and 8.0 min (45 k-points, 96-point k-mesh for the field's response in a reduced basis) on 16 vCPUs (AMD EPYC).", "Together these used 19 vCPU-hours."]}}